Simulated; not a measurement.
{"formula": "Mg2NiSi", "space_group": "P6_3/mmc", "property": "plasma frequency and Fermi velocity", "method": {"name": "r²SCAN", "program": "The DFT code and BoltzTraP2 26.3.1", "known_error": "In our tests on 28 metals, its plasma frequencies missed the measured ones by 13% in the median and were mostly too high, most of all in the magnets Fe and FeSn, at 1.7 and 2.6 times the measured."}, "notes": ["BoltzTraP2 interpolated the bands from 150 irreducible k-points. The sums over the Fermi surface are at 300 K, without spin–orbit coupling. The plasma frequency is Drude's, unscreened. All electrons are taken to have one mean free path λ, which isn't calculated. Correlations that make electrons heavier are left out."], "values": {"plasma_frequency_eV": 4.95, "rms_fermi_velocity_1e5_m_per_s": 6.25, "resistivity_times_mean_free_path_1e-16_ohm_m2": 14.2, "lowest_plasma_frequency_eV": 3.42, "highest_plasma_frequency_eV": 5.56, "resistivity_times_mean_free_path_along_best_axis_1e-16_ohm_m2": 12.4, "resistivity_times_mean_free_path_along_worst_axis_1e-16_ohm_m2": 20.2}, "structure": {"cell": {"a": 4.088, "c": 8.63}, "sites": [["Mg", "4f", "1/3", "2/3", 0.5887], ["Ni", "2c", "1/3", "2/3", 0.25], ["Si", "2b", 0, 0, 0.25]], "relaxed_in": "r²SCAN", "starting_structure": "a calculated one from the Alexandria database"}, "ground_state": {"method": "r²SCAN", "program": "dft", "energy_above_hull_meV_per_atom": 65, "magnetic_order": "none"}, "notes_on_the_results": {"notes": ["The plasma frequency is 5.56 eV in the ab plane and 3.42 along c, with a root mean square of 4.95. On their own k-mesh, these sums have 0.37 states per eV and atom at the Fermi level.", "The resistivity times λ is 12.4 × 10⁻¹⁶ Ω m² in the ab plane and 20.2 along c, with a harmonic mean of 14.2."]}, "run_times": {"this_property": ["r²SCAN single point with band energies, 2 runs (8 atoms, 500 k-points): 12 s (bands at 76 k-points) and 14 s (bands at 150 k-points) on 4 vCPUs (AMD EPYC).", "r²SCAN single point with band energies (8 atoms, 500 k-points, bands at 320 k-points): 8 s on 16 vCPUs (AMD EPYC).", "BoltzTraP2, band interpolation and Boltzmann transport, 2 runs (8 atoms, 6 bands): 14 s (76 irreducible k-points) and 14 s (150 irreducible k-points) on 4 vCPUs (Intel Xeon).", "Together these used 5.7 vCPU-minutes."]}}